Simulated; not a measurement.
{"property": "core-level binding energies and their shifts (XPS)", "surface": "Ru(0001), with a quarter layer of O in hcp hollows (2×2)", "species": "N2H4 (hydrazine), adsorbed whole. 1 of its N is bonded to 1 Ru of the surface. It donates 1 hydrogen bond.", "structure_from": "r²SCAN+rVV10 in our DFT code relaxed it, after a search with a learned potential. It's the lowest structure found in which the adsorbate stays whole, and its reactions, which may lead lower, weren't searched for. In that functional it lies at -1.84 eV from the clean slab and the free adsorbate.", "series": ["Core levels after adsorption of N2H4 on metals with adsorbed O, changing the metal, with its usual cover of O", "Core levels after adsorption of N2H4 on the metals, nitrides and oxides that meet in selective deposition, changing the surface", "Core levels after adsorption of N2H4 on Ru(0001), changing how the surface is ended"], "slab": "The slab was cut from the bulk crystal, with 4 atomic layers. The lowest 2 are held at the bulk's places. Here its cell has 64 Ru, 4 O, 2 N and 4 H in all, on 1.01 nm², which makes 0.99 of the added species per nm².", "definition": "A binding energy is the energy that takes one electron out of that atom's core shell, with the other electrons relaxed and the nuclei held, as in the main line of an X-ray photoelectron spectrum (XPS). It counts from the Fermi level. For a shift from a gas, the clean face's work function is added. A shift is this line less the other, so that a positive one is a higher binding energy. Its initial-state part is the change in the depth of the shell's Kohn–Sham level without a hole, and its final-state part is the rest, which is negative where the hole is better screened. Satellites, multiplets and vibrations are left out.", "method": "Plane-wave PAW DFT in VASP 6.6.1, in r²SCAN, RPBE and PBEsol, all on that one structure, with a cutoff of 450 eV, real-space projectors, Gaussian smearing of 0.15 eV, a shifted 3×3 mesh, and the Coulomb kernel cut off across the vacuum. The PAW files are Ru, O, N_GW and H. Each energy is the difference of two self-consistent total energies, with and without the hole (ΔSCF). The hole is spherical and has no spin, and the rest of the core is frozen. The runs have no spin. The electron goes to the Fermi level. Our own classical correction, for a charge and its mirror image with the calculated dipole, takes out the repulsion of the hole's periodic images. Charges are Bader's, from critic2, and count the hole's own. They're only a rough guide to a shift, since a hole makes its atom's basin swell, and the border between two atoms of one element moves easily. So a species' gain of Bader electrons overstates what the hole draws from the slab, most of all where its atom is bonded to the surface. A bond here is a distance within about 0.4 Å of the sum of two covalent radii.", "scale": "The calculation gives only differences, so each functional is made to match one measured line of each element, which no shift depends on: N 1s at 405.52 eV in NH3 gas (as given by Jana and Herbert, 2023); Ru 3d5/2 at 280 eV from the Fermi level in ruthenium (as given by the X-Ray Data Booklet).", "known_errors": "Our lab check was on faces of metals, clean and with atoms or small molecules. r²SCAN missed 19 measured shifts of the substrate's own top atoms by 0.07 eV on average, or 20% of their mean size (RPBE by 0.06 eV and PBEsol by 0.06 eV), and by 0.1 at most, and had the right sign in 15 of the 15 of 0.2 eV or more. It missed 34 binding energies by 0.20 eV on average, or 0.05% (RPBE by 0.26 eV and PBEsol by 0.27 eV), and by 0.7 at most. In a change of those from one species or surface to another it missed by 0.29 eV, or 23% of the changes' mean size. That met our own marks. On the molecules by which we chose the PAW files, r²SCAN's shifts differed on average from those of all-electron PySCF, whose whole core relaxes, by 0.04 eV for N (1%; 8 molecules; 0.02 eV in the final-state part alone) and 0.34 eV for Ru (5%; 3 molecules; 0.07 eV in the final-state part alone). In tests on Al, Cu or Ru, a line moved by 0.02 eV on average and 0.07 at most with the holes twice as far apart, at the same coverage (6 holes, in PBEsol); by 0.01 eV on average and 0.02 at most with a finer k-mesh (6 holes, in PBEsol); by 0.04 eV on average and 0.14 at most with a cutoff of 600 eV and exact projectors (6 holes, in r²SCAN). At the top of a tall species the holes' distance moved one by 0.11 eV. No thicker slab of a metal was tested. No shift of a surface species from a free molecule was checked against measurements, and such a one also has the error of the face's vacuum level. The lines are for this coverage, and include the field of the species in the other cells. In three PBEsol tests outside metals, a quarter of the coverage moved a line by 0.14 to 0.37 eV, or 14 to 27% of the species' change to the vacuum level. A line also depends on its structure: bonds 0.02 Å shorter moved one molecule's Hf 4f by 0.22 eV.", "substrate": {"about": "Its own lines are of a hole in a supercell of 96 atoms of the bulk crystal, at the slab's calculated lattice. The scales' crystals have lattices of their own, so even a pure metal's line can differ a little from the one that sets its scale.", "binding_energy_eV": {"Ru 3d5/2": {"r²SCAN": 279.99, "RPBE": 280.0, "PBEsol": 279.99}}, "clean_face's_work_function_eV": {"r²SCAN": 5.21, "RPBE": 5.02, "PBEsol": 5.3}, "work_function_with_the_species_in_r²SCAN_eV": 4.78}, "lines": [{"line": "N 1s", "atom": "N1", "which_is": "N in N2H4, bonded to 2 H and N, and to Ru of the surface", "atoms_like_it_with_itself": 1, "bond_lengths_ang": {"H": [1.02, 1.02], "N": [1.45], "surface Ru": [2.18]}, "height_over_the_clean_face's_outermost_heavy_atom_ang": 1.0, "binding_energy_eV": {"r²SCAN": 400.41, "RPBE": 400.45, "PBEsol": 400.43}, "shifts": [{"from": "free N2H4's N bonded to 2 H and N", "eV": {"r²SCAN": -0.34, "RPBE": -0.46, "PBEsol": -0.27}, "initial-state_part_in_r²SCAN_eV": 3.05, "final-state_part_in_r²SCAN_eV": -3.39}], "in_r²SCAN": {"bader_charge_without_and_with_the_hole_e": [-0.82, -0.99], "species'_gain_of_bader_electrons_with_the_hole": 0.43, "correction_for_the_hole's_images_already_included_eV": -0.04}}, {"line": "N 1s", "atom": "N2", "which_is": "N in N2H4, bonded to 2 H and N", "atoms_like_it_with_itself": 1, "bond_lengths_ang": {"H": [1.02, 1.02], "N": [1.45]}, "hydrogen_bonds": ["donated to O, 2.14 Å from the H"], "height_over_the_clean_face's_outermost_heavy_atom_ang": 1.9, "binding_energy_eV": {"r²SCAN": 399.39, "RPBE": 399.41, "PBEsol": 399.33}, "shifts": [{"from": "free N2H4's N bonded to 2 H and N", "eV": {"r²SCAN": -1.36, "RPBE": -1.5, "PBEsol": -1.37}, "initial-state_part_in_r²SCAN_eV": 1.6, "final-state_part_in_r²SCAN_eV": -2.96}], "in_r²SCAN": {"bader_charge_without_and_with_the_hole_e": [-0.78, -0.96], "species'_gain_of_bader_electrons_with_the_hole": 0.45, "correction_for_the_hole's_images_already_included_eV": -0.07}}, {"line": "Ru 3d5/2", "atom": "Ru3", "which_is": "surface Ru bonded to 9 Ru, and to N of the species", "atoms_like_it_with_itself": 1, "bond_lengths_ang": {"Ru": "2.59 to 2.72", "species N": [2.18]}, "height_over_the_clean_face's_outermost_heavy_atom_ang": -1.2, "binding_energy_eV": {"r²SCAN": 279.7, "RPBE": 279.73, "PBEsol": 279.74}, "shifts": [{"from": "the substrate's own line", "eV": {"r²SCAN": -0.29, "RPBE": -0.27, "PBEsol": -0.25}, "initial-state_part_in_r²SCAN_eV": -0.28, "final-state_part_in_r²SCAN_eV": -0.01}], "in_r²SCAN": {"bader_charge_without_and_with_the_hole_e": [0.14, -0.17], "correction_for_the_hole's_images_already_included_eV": 0.0}}], "agreement_of_the_functionals": {"shifts_whose_sign_they_agree_on": 3, "shifts_whose_sign_they_disagree_on": 0, "their_mean_span": "0.12 eV, or 18% of the shifts' mean size"}, "clean_face's_top_atoms'_binding_energies_in_r²SCAN_eV": ["Ru bonded to O and 9 Ru, 1.1 Å deep: 280.10", "Ru bonded to 9 Ru, 1.2 Å deep: 279.49", "Ru bonded to 12 Ru, 3.2 Å deep: 280.20"], "structure": {"about": "In Å, with z along the outward normal. The atoms with lines are numbered, and the rest of the species and the slab's nearest atoms follow.", "cell_ang": [[10.788, 0.0, 0.0], [-5.394, 9.343, 0.0], [0.0, 0.0, 20.0]], "atoms": ["N1 0.00 0.00 0.00", "N2 1.12 -0.19 0.90", "Ru3 0.16 -0.11 -2.17", "H -0.72 -0.66 0.29", "H -0.37 0.92 0.22", "H 1.78 0.56 0.66", "H 1.59 -1.04 0.58", "O 2.87 -1.70 -1.00", "O -2.51 -1.67 -0.99", "O 0.17 2.97 -0.99", "Ru -1.20 0.67 -4.24", "Ru 1.54 0.66 -4.23", "Ru 0.17 -1.70 -4.23", "Ru 1.60 2.17 -2.15", "Ru -1.10 -2.51 -2.15", "Ru -2.55 -0.04 -2.15", "Ru -1.27 2.18 -2.16", "Ru 1.44 -2.51 -2.15", "Ru 2.87 -0.04 -2.15"]}, "run_times": ["the ground state of a slab in VASP, in PBEsol and then RPBE and then r²SCAN (74 atoms): 1,978 s on 16 vCPUs (AMD EPYC).", "a core hole of a slab in VASP, in PBEsol and then RPBE and then r²SCAN, 3 runs (74 atoms): 956 to 1,859 s each on 16 vCPUs (AMD EPYC, Intel Xeon)."]}